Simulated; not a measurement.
{"series": "Knocking atoms off bare W(110), then modified (added F: 12 in the cell, or 14.2 per nm²), along the normal", "what_changes": "the kicked atoms", "about": "These values are gathered from the members' own records, and the series may have further members that aren't given here. A pair of members is compared in the methods that have both. The methods disagree on it if two put it in opposite orders, each by more than any stated margin, and it's otherwise too close to tell if one is within that margin. Signs are counted likewise. A percentage is null where the mean size is within the margin. Agreement between methods doesn't show that they're right.", "quantities": [{"quantity": "the frozen removal energy, in eV", "methods_and_checks": ["In VASP, on few k-points. The energy to take the kicked atoms far away with every atom frozen, theirs and the slab's, as single points on the r²SCAN structure. The slab and the free atoms are each neutral, and each the lowest that a few starting spins led to. The other methods start from r²SCAN's electronic states, and only rVV10 has long-range dispersion. Nothing relaxes, so it's more than a desorption energy. It can't be measured."], "members": [{"member": "F from atom 60, with 2 bonds to W", "r²SCAN": 5.31, "r²SCAN+rVV10": 5.41, "PBEsol": 5.59, "RPBE": 4.79}, {"member": "WF from atom 50, with 13 bonds to F and W", "note": "Its own record lists doubts.", "r²SCAN": 9.21, "r²SCAN+rVV10": 9.74, "PBEsol": 10.33, "RPBE": 7.7}], "agreement": {"margin": 0.1, "all methods": {"on_each_member's_sign": {"agree": 2, "disagree": 0}, "on_each_pair's_order": {"agree": 1, "disagree": 0}}, "r²SCAN+rVV10 against r²SCAN": {"on_each_member's_sign": {"agree": 2, "disagree": 0}, "on_each_pair's_order": {"agree": 1, "disagree": 0}, "mean_difference": 0.315, "mean_absolute_difference_as_percent_of_the_mean_size": 4.3, "mean_absolute_difference_in_changes_between_members_as_percent_of_their_mean_size": 11.0}, "PBEsol against r²SCAN": {"on_each_member's_sign": {"agree": 2, "disagree": 0}, "on_each_pair's_order": {"agree": 1, "disagree": 0}, "mean_difference": 0.7, "mean_absolute_difference_as_percent_of_the_mean_size": 9.6, "mean_absolute_difference_in_changes_between_members_as_percent_of_their_mean_size": 21.5}, "RPBE against r²SCAN": {"on_each_member's_sign": {"agree": 2, "disagree": 0}, "on_each_pair's_order": {"agree": 1, "disagree": 0}, "mean_difference": -1.02, "mean_absolute_difference_as_percent_of_the_mean_size": 14.0, "mean_absolute_difference_in_changes_between_members_as_percent_of_their_mean_size": 25.4}}}]}